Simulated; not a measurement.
{"formula": "EuO(NO3)", "space_group": "Aem2", "property": "relaxed structure and formation energy", "method": {"name": "r²SCAN+rVV10", "program": "dft", "known_error": "On layered crystals in our tests, it missed measured formation enthalpies by 0.08 eV per atom and volumes by 1.9% on average. Its competing phases and elements may have used any of our builds. Put on one zero, their energies agreed within 0.13 meV per atom in nine of ten, but about one magnetic run in fifty ended in another state."}, "notes": ["The hull is built from a list of measured and predicted phases of these elements, in the same method. Most of those were relaxed by a learned potential and then loosely by DFT, which in a few left the potential's cell as it was.", "A label such as O1 counts that element's sites, in the structure's order.", "r²SCAN puts Eu's filled 4f levels too high, which narrows the gap of a compound of divalent Eu or closes it, and its volume can be 5% too small. It also binds trivalent Eu too weakly, by about 0.6 eV for each Eu atom beyond its usual error, in our test against measurement.", "Beside the open 4f shell of trivalent Ce, Eu or Yb, the gap in r²SCAN+rVV10 usually opens at the 4f levels, and was 4 to 8 times too narrow in our tests on five oxides.", "r²SCAN+rVV10 can choose the wrong magnetic order, or give one to a crystal that really has none."], "caution": "Some of these results are doubtful; see the notes after them.", "structure": {"cell": {"a": 9.531, "b": 5.537, "c": 5.645}, "sites": [["Eu", "4c", 0.1247, 0.25, 0], ["N", "4c", 0.352, 0.25, 0.3714], ["O", "4a", 0, 0, 0.242], ["O", "4c", 0.4556, 0.25, 0.4894], ["O", "8d", 0.2914, 0.0551, 0.3008]], "relaxed_in": "r²SCAN+rVV10", "before_relaxation": {"source": "a calculated one, made by putting other elements into a structure from the Materials Project or the Crystallography Open Database and relaxing it with the learned potential PET-OMat", "space_group": "Aem2", "cell": {"a": 10.37, "b": 5.638, "c": 5.812}, "sites": [["Eu", "4c", 0.1147, 0.25, 0], ["N", "4c", 0.3311, 0.25, 0.3599], ["O", "4a", 0, 0, 0.2418], ["O", "4c", 0.4292, 0.25, 0.4732], ["O", "8d", 0.2737, 0.0563, 0.2937]]}}, "values": {"formation_energy_eV_per_atom": -1.599, "energy_above_hull_meV_per_atom": 0, "cohesive_energy_eV_per_atom": 4.7, "band_gap_eV": 0.13, "gap_is_direct": true, "least_direct_gap_eV": 0.13, "density_g_per_cm3": 5.13, "volume_Å3_per_atom": 12.41, "magnetic_order": "ferromagnetic", "kind_of_order_is_decided_in_this_method": false, "net_moment_μB_per_formula_unit": 6.0, "dimensions_of_bonding": 2, "is_polar": true, "nearest_neighbours_Å": {"N–O": 1.19, "Eu–O": 2.28}, "neighbours": {"Eu": "8 O at 2.28 to 2.58 Å [distorted EuO₈ cube]", "N": "3 O (1 at 1.19 and 2 at 1.29 Å)", "O1": "4 Eu (2 at 2.28 and 2 at 2.33 Å)", "O2": "1 N at 1.19 Å", "O3": "1 N at 1.29 Å and 2 Eu at 2.56 and 2.58 Å"}, "shortest_distances_of_other_pairs_Å": {"Eu–Eu": 3.65}, "lowest_mixture_of_other_formulas": [{"formula": "Eu(NO3)2", "space_group": "Pa-3", "share_of_atoms": 0.75, "formation_energy_eV_per_atom": -1.201, "structure_is_by_analogy": true}, {"formula": "EuO2", "space_group": "C2/m", "share_of_atoms": 0.25, "formation_energy_eV_per_atom": -2.739, "structure_is_by_analogy": true}], "energy_above_that_mixture_meV_per_atom": -13}, "notes_on_the_results": {"notes": ["DFT reaches this structure both by itself and after a learned potential has taken the relaxation's first steps. No distortion of lower symmetry was looked for, except any that an order of spins or orbitals brings, so the crystal may be unstable against one.", "Through its 8 O, Eu shares edges with 8 Eu and 1 N, and corners with 2 N. Through its 3 O, N shares an edge with 1 Eu, and corners with 2 Eu.", "The strongest bonds, judged by their lengths, form layers, and the shortest contact between those is N–O at 2.83 Å.", "The formation energy is relative to distorted bcc Eu (antiferromagnetic in r²SCAN+rVV10), N₂ molecules and O₂ molecules.", "Another structure of this formula, one built by analogy with a form of NdNO₄, in space group Pnma, lies 117 meV per atom above the crystal.", "Its Eu has a moment of about 6 μB, which marks it as trivalent, or nearly so. The real trivalent ion has no moment in its ground state, since its orbital moment, which is left out here, cancels its spin. r²SCAN+rVV10 also puts its one empty majority-spin 4f level at or just above the Fermi level, which closes any real gap or makes it far too narrow.", "The magnetic order is undecided, since the lowest states are too close to rank with confidence.", "The band gap is direct, at Γ. Both edges of the gap belong to the majority spin. The valence bands are as high at the zone-boundary point k = (0.5, 0, 0), to within 0.01 eV. Here k is in the reciprocal axes of the conventional cell."]}, "run_times": {"relaxation_and_ground_state": ["r²SCAN+rVV10 single point, 15 runs (spin-polarised): from 6 s (12 atoms, 64 k-points) to 21 s (12 atoms, 100 k-points, light settings) on 16 vCPUs, summing to 3.2 min.", "r²SCAN+rVV10 single point, 9 runs (12 atoms, spin-polarised): from 19 s (128 k-points, light settings) to 66 s (256 k-points) on 4 vCPUs (Intel Xeon), summing to 5.2 min.", "r²SCAN+rVV10 relaxation, 4 runs (spin-polarised): from 15 s (24 atoms, 64 k-points, 2 steps) to 2.3 min (24 atoms, 128 k-points, 12 steps) on 16 vCPUs, summing to 4.5 min.", "r²SCAN+rVV10 relaxation, 3 runs (12 atoms, spin-polarised): from 13 s (64 k-points, 2 steps) to 61 s (100 k-points, 10 steps) on 4 vCPUs, summing to 1.7 min.", "r²SCAN+rVV10 relaxation (12 atoms, 256 k-points, spin-polarised, 2 steps): 4 s on one H100 GPU.", "r²SCAN+rVV10 single point with band energies (12 atoms, 256 k-points, bands at 167 k-points, spin-polarised): 4 s on one H100 GPU.", "r²SCAN+rVV10 single point with band energies (12 atoms, 256 k-points, bands at 18 k-points, spin-polarised): 31 s on 4 vCPUs (Intel Xeon 6975P-C).", "Together these used 2.6 vCPU-hours and 7 s of an H100."]}}